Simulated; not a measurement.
{"formula": "BaSr2F6", "space_group": "I4/mmm", "property": "point defect", "of": {"defect": "La on Sr's site"}, "method": {"name": "r²SCAN supercell at one k-point, searched from several starting structures in PBEsol, corrected for its size, and set against HSE06's band edges", "program": "VASP 6.6.1, with our DFT code for the band edges and the permittivity, and pydefect 0.10.1 for the correction"}, "notes": ["Charges from +1 to −1 were calculated, in a supercell of 81 atoms whose images lie 12.5 Å apart. There, at one mean-value k-point, away from Γ, VASP relaxed ten defect structures with PBEsol, and then, with r²SCAN, the best at each charge that the defect held. A relaxation stops, often at its first step in the second functional, once it is predicted to gain under 4 meV more in the first or 8 meV in the second, and that gain is counted. One that runs out of steps may have up to 50 meV left. The size correction (after Kumagai and Oba) uses a static permittivity of 7.1.", "Where La has a partly filled d or f shell, its levels are less sure, since r²SCAN misplaces such a shell.", "The remaining notes are on the crystal's structure and ground state.", "The gap of a halide in r²SCAN is typically 25 to 35% too narrow, by our tests."], "caution": "Some of these results are doubtful; see the notes after them.", "structure": {"cell": {"a": 4.177, "c": 17.895}, "sites": [["Ba", "2a", 0, 0, 0], ["Sr", "4e", 0, 0, 0.3295], ["F", "4d", 0, 0.5, 0.25], ["F", "8g", 0, 0.5, 0.0904]], "relaxed_in": "r²SCAN", "starting_structure": "a calculated one from the Alexandria database"}, "values": {"host_band_gap_eV": 8.66, "stable_charges": [1, 0], "further_charges_may_be_stable": true, "transition_levels": [{"charges": "+1/0", "above_valence_band_eV": null, "below_conduction_band_eV": null}], "formation_energy_with_fermi_level_at_valence_band_top_eV": {"+1": -7.23, "0": null}, "formation_energy_with_fermi_level_in_mid_gap_eV": -2.9, "growth_for_these_energies": {"favours_the_defect": "most", "chemical_potentials_from_elements_at_0_K_eV": {"La": 0.0, "Sr": -0.62}, "in_equilibrium_with": ["the phases into which the crystal would decompose, in its place", "elemental La", "solid BaF₂ from the Materials Project", "solid SrF₂ from the Materials Project", "solid Ba₄La₃F₁₇ (structure by analogy)"]}, "unpaired_electrons": {"+1": 0, "0": 1}}, "ground_state": {"method": "r²SCAN", "program": "our DFT code", "energy_above_hull_meV_per_atom": 14, "magnetic_order": "none"}, "notes_on_the_results": {"notes": ["Aligned by the mean electrostatic potential, HSE06's valence-band top lies 1.03 eV below r²SCAN's, and its conduction-band bottom 0.41 eV above r²SCAN's, whose gap is 7.23 eV with the supercell's settings. Unless it is said below, a deep level stays put while those edges move, so its depth changes by that edge's shift.", "At a charge of +1, it has 8 F at 2.44 Å, where Sr had 8 F at 2.53 Å. At a charge of 0, with one unpaired electron and 40% of the atoms' spin on one La, it has 8 F at 2.45 to 2.52 Å, where Sr had 8 F at 2.53 Å. At a charge of −1, it has 8 F at 2.44 to 2.59 Å, where Sr had 8 F at 2.53 Å.", "These energies put the crystal 14 meV per atom above its competing phases of other formulas, which is within the functional's error, so it is taken as level with them, which narrows the chemical potentials' range or fixes them.", "The following capture's numbers are only for information, and aren't settled, since the energy of one of its two charges isn't. At a charge of 0 the defect can capture a hole from the valence-band top, which frees 7.68 eV. The atoms then move, by 3.3 amu^½ Å in mass-weighted distance, and give 1.48 eV to phonons, so the emission peaks at 6.20 eV. Of that relaxation, 0.54 eV is the correction for the cell's size, mostly for the ions' polarisation beyond it. The motion and its forces are only those within the cell. By the forces that set off that motion, the phonons' mean energy is 35 meV, and so the Huang–Rhys factor is 42. That makes the band 0.54 eV wide at half its height in the cold, and 0.70 eV at 300 K. The two states' parabolas cross 6.5 eV up, which is the classical barrier to capture without light. Any error in HSE06's gap passes into these energies.", "At a charge of 0 the electron settles on La, whose empty 4f levels r²SCAN puts too low, so that charge's energy and levels aren't settled. Whether a charge more negative than 0 is stable isn't known, since that turns on an energy that this method can't give.", "These numbers aren't settled, and are only for information. With the Fermi level at the valence-band top, the formation energy came out at 0.44 eV at a charge of 0 and 8.98 eV at −1. Counted from the valence-band top, the runs put the level (+1/0) at 7.68 eV and the level (0/−1) at 8.54 eV.", "F₂ is taken as no richer than at 1000 K and 1 bar, and all else is at 0 K. With the Fermi level less than 7.23 eV above the valence-band top its energy is below zero, so it would form until it had pushed the Fermi level back.", "Only the nearest neighbours are listed, so longer bonds may be left out. HSE06 often makes so wide a gap too narrow, by a few tenths of an eV or, in the widest, by over 2 eV, so levels may lie further from one edge or both than is given, and one just inside the true gap may be missed. The edges' error also passes into the formation energies of charged states, and of those with a shallow or localised carrier."], "on_the_method": {"known_error": "Twenty donors' levels were 0.15 eV from measured ones on average, but the seven deeper than 0.1 eV were 0.4 off and the worst 1.4; formation energies were 0.5 eV off for Schottky and Frenkel pairs, nearly all in halides, and a like calculation of neutral oxygen vacancies was 0.8 eV off."}}, "run_times": {"this_property": ["Our DFT code, r²SCAN single point (9 atoms, 64 k-points): 6 s on 4 vCPUs (AMD EPYC).", "Our DFT code, HSE06 single point with band energies (9 atoms, 75 k-points, bands at 4 k-points): 39 s on 16 vCPUs (AMD EPYC).", "Our DFT code, r²SCAN single point with band energies (9 atoms, 147 k-points, bands at 4 k-points): 7 s on 4 vCPUs (AMD EPYC).", "Our DFT code, r²SCAN DFPT Γ-point phonons, permittivity and Born charges with their ground state (9 atoms, 64 k-points, further k-points of its own for the field's response): 15 s on 16 vCPUs (AMD EPYC).", "pydefect, finite-size charge corrections, 11 runs: 2 to 3 s each on 4 vCPUs, summing to 24 s.", "Its runs, timed or not, include those on the perfect crystal, and any on an element, but not those behind its hull of competing phases."]}}